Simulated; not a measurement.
{"material": "amorphous SiO₂/largely crystalline HfO₂ with an oxide layer of 50% Al and 50% Y", "family": "dipole layers between amorphous silica and largely crystalline hafnia", "design": {"dopant": "Y", "codopant": "Al", "share": 50}, "added_cations_1e14_per_cm2": {"Al": 3.63, "Y": 3.63}, "method": "Learned potentials made this structure. NEP89 quenched the two films, and PET-MAD relaxed them, and then, with every mass set to 25 u, melted the middle of the stack at 5000 K, held it at 3200 K for 4.5 ps, cooled it to 1400 K in 9 ps and then to 100 K, and relaxed it. r²SCAN at 500 eV (PAW, Γ point, dipole correction) then relaxed it for up to 12 steps, towards 0.12 eV/Å. Atoms tagged 0 stayed where the potentials put them, and those tagged 2 moved as one body. The undoped stacks' and crystalline oxides' values were calculated beforehand in the DFT code, with the same PAW files. A threshold shift is the vacuum step of a blank, which is the same stack with a layer of HfO₂, less this stack's.", "check_against_measurements": "This method missed its check: for six elements, differences between mean shifts were 0.32 V off, where 0.25 was allowed and predicting no change gives 0.44. That supports a large change's direction, and not its size. The other quantities are unchecked. Measured with Al alone, in other stacks: +40 mV for each 10¹⁴/cm² (Suarez-Segovia et al., IEEE Electron Device Letters), and +0.12 V for 0.56 nm of its oxide (Zheng et al., IEEE Transactions on Electron Devices, 2022). Measured with Y alone, in other stacks: −0.14 V for 0.1 nm of its oxide, and −0.22 V for 0.7 nm (Zheng et al., IEEE Transactions on Electron Devices, 2022).", "limits": "There is no silicon channel, gate metal or fixed charge, and the layer was put at the interface by hand. The potentials have no explicit long-range electrostatics. PET-MAD's energies favour large dipoles more than r²SCAN's do, so it probably exaggerates differences between layers. The slab's free faces can set its gap. The melt's height is fixed by an assumed volume for each oxide, which the added thickness mostly repeats.", "note": "This is one small glass. Its step scatters from glass to glass by 0.6 to 1.2 V, depending on the layer, so only the mean of many is a prediction. A state's shares are as the DFT code divides it among the atoms, and another division would give other shares.", "zero_of_the_shifts": "The blank only adds HfO₂ to HfO₂, which should shift nothing, yet its vacuum step lies 0.26 ± 0.05 V from that of the stack with no layer, for an unknown cause. So the zero of these shifts is unsure by about that much, and those from the blank were mostly more negative than the measured ones. This layer's mean shift is negative from the blank and positive from the stack with no layer, so the calculation doesn't show which way it moves a threshold.", "threshold_shift_of_all_cells_V": {"mean": -0.181, "standard_error": 0.07, "cells": 128, "mean_from_the_stack_with_no_layer": 0.084}, "r2SCAN": {"vacuum_step_hafnia_less_silica_eV": -1.997, "slab_gap_eV": 3.993, "highest_filled_state_shares": {"O": 0.95, "Si": 0.03, "Hf": 0.0, "Al": 0.0, "Y": 0.01}, "lowest_empty_state_shares": {"O": 0.41, "Si": 0.0, "Hf": 0.59, "Al": 0.0, "Y": 0.0}, "threshold_shift_V": 0.708, "largest_force_left_eV_per_angstrom": 0.1, "dopants": {"Al": {"effective_coordination_number": 4.27, "oxygen_bond_angstrom": 1.811, "share_of_its_oxygens_on_Si": 0.14, "share_of_its_oxygens_on_Hf": 0.64}, "Y": {"effective_coordination_number": 4.78, "oxygen_bond_angstrom": 2.227, "share_of_its_oxygens_on_Si": 0.31, "share_of_its_oxygens_on_Hf": 0.5}}, "Si_O_Si_bridges": 45, "oxygens_on_one_Si": 6, "O_O_bonds": 0}, "structure_from_the_learned_potentials": {"cell_angstrom": [10.5, 10.5, 29.0], "elements": "O O O Si O Si Si Si Si O O O Si O O Si O O Si O Si O O Si O Si O Si O Si O O O O O Si O O Si O Si O O O O O O Si O O O O O O O Si O Si Si Si Si O Si O O O O O Si O O O O Hf O Hf Hf O O O O O O O O O Hf Hf O O O Hf O Hf O O O O Hf O Hf O O O Hf O Hf Hf O O O O Hf Hf Hf O Hf Hf O Hf O O O Hf Hf Hf O O O Hf O Hf O O O O O O O O Hf O O O Al Y O O O Al O O O Al Y O O O Al O O O Y Y", "tags": "10100111100101111100001100001000111111010101001000010001111010110101010022122122122221112121112222212211211121221221111211112212122111212111122211111111111111111111", "positions_angstrom": [[2.71, 5.082, 10.583], [8.64, 5.703, 7.761], [2.074, 9.77, 9.332], [5.654, 4.928, 6.952], [6.681, 10.021, 9.061], [5.921, 0.962, 9.359], [3.239, 4.311, 11.932], [1.381, 8.366, 12.171], [1.548, 4.771, 9.473], [6.353, 4.644, 8.398], [8.553, 8.902, 7.643], [2.05, 3.071, 12.243], [1.719, 0.686, 8.742], [8.615, 0.014, 12.734], [7.232, 5.839, 11.363], [9.69, 0.083, 11.58], [4.556, 0.755, 10.268], [0.555, 9.727, 11.97], [2.967, 1.622, 6.173], [2.766, 3.223, 5.862], [8.082, 9.222, 9.14], [2.188, 3.916, 8.231], [7.62, 8.03, 10.192], [0.948, 2.541, 11.084], [8.873, 7.211, 5.614], [7.969, 4.474, 8.608], [9.904, 9.843, 5.602], [2.728, 4.519, 6.816], [3.67, 1.75, 15.223], [0.227, 0.651, 6.143], [0.451, 7.987, 6.984], [4.494, 1.259, 5.68], [7.347, 3.507, 12.325], [9.189, 10.092, 10.06], [8.545, 4.272, 10.075], [2.599, 8.304, 9.592], [1.701, 1.65, 9.999], [5.522, 7.282, 12.113], [8.563, 2.838, 6.22], [3.103, 0.794, 12.644], [8.208, 5.837, 6.191], [6.637, 2.131, 10.258], [2.876, 1.287, 7.767], [5.615, 1.61, 12.625], [8.455, 3.114, 7.834], [5.592, 3.574, 6.086], [2.989, 8.296, 12.745], [9.53, 8.482, 6.43], [0.432, 0.506, 7.759], [6.58, 5.996, 6.143], [1.726, 0.815, 5.481], [1.551, 7.702, 10.697], [4.114, 5.325, 7.077], [0.811, 6.047, 8.77], [7.326, 1.817, 5.805], [7.107, 7.389, 11.629], [5.153, 9.703, 12.207], [4.511, 0.65, 11.922], [4.389, 8.347, 11.85], [1.43, 6.865, 7.518], [6.082, 2.809, 11.652], [1.761, 5.754, 6.367], [8.265, 4.66, 11.632], [10.233, 1.661, 11.636], [8.563, 4.352, 5.535], [0.727, 7.498, 13.358], [5.712, 1.647, 7.919], [4.041, 8.292, 10.279], [5.797, 2.002, 6.348], [7.915, 7.898, 12.938], [2.737, 7.598, 8.148], [9.898, 2.016, 5.839], [8.281, 2.965, 21.706], [9.755, 9.964, 23.09], [2.532, 4.515, 16.662], [9.757, 2.964, 23.09], [1.918, 8.214, 21.987], [6.906, 4.696, 19.85], [0.551, 4.712, 23.458], [3.031, 6.464, 21.702], [9.637, 4.645, 19.723], [5.752, 6.466, 21.509], [8.61, 1.215, 23.519], [3.359, 4.714, 23.517], [8.279, 6.467, 21.706], [0.46, 5.613, 15.252], [5.564, 6.478, 19.338], [3.767, 10.08, 15.551], [0.55, 8.214, 23.461], [1.673, 2.222, 17.588], [5.751, 9.964, 21.509], [5.681, 9.886, 19.407], [4.376, 8.312, 19.546], [0.238, 6.497, 19.392], [0.504, 2.963, 21.502], [5.799, 1.214, 23.465], [3.033, 2.964, 21.702], [8.61, 8.216, 23.519], [4.505, 2.963, 23.092], [1.752, 4.629, 19.645], [7.168, 1.215, 21.994], [3.358, 1.215, 23.516], [1.676, 6.565, 18.007], [4.163, 10.074, 17.616], [7.17, 4.715, 21.992], [9.598, 8.193, 19.529], [2.927, 8.187, 18.091], [0.208, 9.902, 19.395], [0.502, 9.963, 21.503], [7.169, 2.98, 17.891], [0.502, 6.464, 21.504], [8.611, 4.717, 23.518], [8.281, 8.123, 17.775], [7.166, 8.215, 21.996], [1.92, 4.712, 21.987], [1.568, 1.234, 19.94], [3.027, 1.018, 18.565], [5.588, 2.941, 19.342], [4.416, 4.638, 19.345], [4.502, 9.964, 23.093], [6.918, 9.85, 17.772], [10.045, 3.694, 17.365], [4.136, 6.536, 17.859], [8.257, 4.754, 18.254], [1.919, 1.214, 21.986], [9.755, 6.464, 23.09], [6.908, 8.2, 19.805], [5.799, 4.713, 23.463], [9.517, 9.868, 17.711], [4.502, 6.463, 23.093], [5.754, 2.963, 21.508], [8.05, 1.037, 17.842], [2.974, 8.257, 15.98], [6.951, 1.143, 19.763], [3.357, 8.214, 23.515], [1.624, 10.022, 17.896], [0.55, 1.215, 23.458], [4.475, 1.138, 19.874], [1.63, 8.299, 19.839], [9.673, 1.406, 19.062], [0.399, 3.028, 19.277], [3.03, 9.964, 21.703], [8.279, 9.965, 21.706], [5.798, 8.214, 23.468], [2.966, 5.215, 18.324], [9.364, 6.662, 14.124], [4.21, 2.525, 17.761], [8.598, 0.968, 15.917], [4.699, 3.699, 11.522], [3.037, 2.844, 16.429], [3.226, 5.188, 13.26], [9.445, 6.38, 17.799], [1.271, 2.733, 15.112], [2.308, 1.656, 13.977], [0.305, 0.774, 16.238], [5.478, 9.728, 14.898], [8.447, 8.138, 15.76], [9.394, 5.094, 12.655], [0.742, 4.15, 16.103], [0.498, 3.868, 10.289], [1.764, 0.124, 14.832], [6.961, 6.37, 17.869], [2.334, 6.556, 14.642], [7.571, 9.77, 14.427]]}, "structure_after_r2SCAN": {"cell_angstrom": [10.5, 10.5, 29.0], "elements": "O O O Si O Si Si Si Si O O O Si O O Si O O Si O Si O O Si O Si O Si O Si O O O O O Si O O Si O Si O O O O O O Si O O O O O O O Si O Si Si Si Si O Si O O O O O Si O O O O Hf O Hf Hf O O O O O O O O O Hf Hf O O O Hf O Hf O O O O Hf O Hf O O O Hf O Hf Hf O O O O Hf Hf Hf O Hf Hf O Hf O O O Hf Hf Hf O O O Hf O Hf O O O O O O O O Hf O O O Al Y O O O Al O O O Al Y O O O Al O O O Y Y", "tags": "10100111100101111100001100001000111111010101001000010001111010110101010022122122122221112121112222212211211121221221111211112212122111212111122211111111111111111111", "positions_angstrom": [[2.713, 5.049, 10.57], [8.64, 5.703, 7.761], [2.075, 9.777, 9.358], [5.654, 4.928, 6.952], [6.681, 10.021, 9.061], [5.946, 0.953, 9.329], [3.289, 4.226, 11.852], [1.447, 8.347, 12.182], [1.543, 4.767, 9.465], [6.353, 4.644, 8.398], [8.553, 8.902, 7.643], [2.106, 2.963, 12.179], [1.719, 0.686, 8.742], [8.56, -0.008, 12.626], [7.192, 5.759, 11.245], [9.695, 0.036, 11.54], [4.548, 0.774, 10.17], [0.517, 9.639, 11.949], [2.967, 1.622, 6.173], [2.766, 3.223, 5.862], [8.082, 9.222, 9.14], [2.188, 3.916, 8.231], [7.61, 7.977, 10.101], [0.926, 2.537, 11.051], [8.873, 7.211, 5.614], [7.969, 4.474, 8.608], [9.904, 9.843, 5.602], [2.728, 4.519, 6.816], [3.535, 1.494, 14.922], [0.227, 0.651, 6.143], [0.451, 7.987, 6.984], [4.494, 1.259, 5.68], [7.311, 3.477, 12.337], [9.206, 10.075, 10.024], [8.542, 4.173, 10.057], [2.616, 8.308, 9.583], [1.676, 1.679, 9.958], [5.538, 7.235, 12.058], [8.563, 2.838, 6.22], [3.093, 0.578, 12.429], [8.208, 5.837, 6.191], [6.696, 2.05, 10.277], [2.876, 1.287, 7.767], [5.536, 1.588, 12.594], [8.455, 3.114, 7.834], [5.592, 3.574, 6.086], [3.075, 8.375, 12.724], [9.53, 8.482, 6.43], [0.432, 0.506, 7.759], [6.58, 5.996, 6.143], [1.726, 0.815, 5.481], [1.623, 7.672, 10.714], [4.114, 5.325, 7.077], [0.811, 6.047, 8.77], [7.326, 1.817, 5.805], [7.103, 7.312, 11.509], [5.302, 9.684, 12.024], [4.541, 0.588, 11.793], [4.451, 8.343, 11.786], [1.43, 6.865, 7.518], [6.084, 2.756, 11.622], [1.761, 5.754, 6.367], [8.228, 4.595, 11.586], [10.285, 1.604, 11.666], [8.563, 4.352, 5.535], [0.83, 7.403, 13.327], [5.712, 1.647, 7.919], [4.078, 8.29, 10.226], [5.797, 2.002, 6.348], [7.953, 7.828, 12.774], [2.737, 7.598, 8.148], [9.898, 2.016, 5.839], [8.228, 2.701, 21.29], [9.702, 9.7, 22.675], [2.436, 4.29, 16.279], [9.704, 2.7, 22.675], [1.865, 7.95, 21.572], [6.834, 4.446, 19.448], [0.498, 4.448, 23.043], [2.978, 6.2, 21.287], [9.566, 4.39, 19.327], [5.699, 6.202, 21.094], [8.557, 0.951, 23.104], [3.306, 4.45, 23.102], [8.226, 6.203, 21.291], [0.346, 5.371, 15.016], [5.495, 6.219, 18.921], [3.602, 9.811, 15.102], [0.497, 7.95, 23.046], [1.593, 2.014, 17.214], [5.698, 9.7, 21.094], [5.589, 9.646, 18.99], [4.332, 8.046, 19.168], [0.168, 6.233, 18.98], [0.451, 2.699, 21.087], [5.746, 0.95, 23.05], [2.98, 2.7, 21.287], [8.557, 7.952, 23.104], [4.452, 2.699, 22.677], [1.687, 4.38, 19.237], [7.115, 0.951, 21.579], [3.304, 0.951, 23.1], [1.607, 6.325, 17.596], [4.069, 9.821, 17.232], [7.117, 4.451, 21.577], [9.557, 7.935, 19.156], [2.864, 7.969, 17.741], [0.148, 9.67, 19.002], [0.449, 9.699, 21.088], [7.079, 2.729, 17.517], [0.449, 6.2, 21.088], [8.558, 4.453, 23.103], [8.19, 7.885, 17.483], [7.113, 7.951, 21.58], [1.867, 4.448, 21.572], [1.524, 0.974, 19.536], [2.965, 0.782, 18.145], [5.516, 2.698, 18.939], [4.341, 4.408, 18.956], [4.449, 9.7, 22.678], [6.824, 9.629, 17.378], [9.919, 3.401, 16.995], [4.052, 6.291, 17.45], [8.18, 4.495, 17.856], [1.866, 0.95, 21.571], [9.702, 6.2, 22.675], [6.859, 7.949, 19.378], [5.746, 4.449, 23.048], [9.407, 9.645, 17.384], [4.45, 6.199, 22.678], [5.701, 2.699, 21.093], [7.976, 0.797, 17.501], [2.836, 8.053, 15.682], [6.879, 0.89, 19.379], [3.304, 7.95, 23.1], [1.53, 9.797, 17.497], [0.497, 0.951, 23.043], [4.402, 0.883, 19.464], [1.576, 8.053, 19.437], [9.613, 1.161, 18.721], [0.33, 2.769, 18.889], [2.977, 9.7, 21.288], [8.226, 9.701, 21.291], [5.745, 7.95, 23.053], [2.893, 4.979, 17.942], [9.388, 6.621, 13.976], [4.136, 2.324, 17.39], [8.496, 0.768, 15.588], [4.727, 3.644, 11.381], [2.958, 2.634, 16.078], [3.323, 5.038, 13.212], [9.359, 6.133, 17.417], [1.133, 2.493, 14.763], [2.188, 1.473, 13.652], [0.184, 0.547, 15.86], [5.351, 9.435, 14.617], [8.369, 7.99, 15.494], [9.387, 5.037, 12.554], [0.601, 3.863, 15.747], [0.487, 3.886, 10.308], [1.599, -0.087, 14.445], [6.878, 6.102, 17.461], [2.293, 6.225, 14.629], [7.444, 9.618, 14.196]]}, "run_times": ["melt and quench of 2 cells with the learned potential PET-MAD, 64 runs (164 atoms): 1,967 to 5,320 s each on 4 vCPUs (AMD EPYC, Intel Xeon).", "r²SCAN relaxation, 128 runs (164 atoms): 101 to 835 s each on 16 vCPUs (AMD EPYC, Intel Xeon).", "HSE06 single point, 4 runs (164 atoms): 487 to 615 s each on 16 vCPUs (AMD EPYC)."]}